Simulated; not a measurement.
{"step": "Mo(C6H6)2* → Mo(cyclo[CCHCHCHCHCH])(C6H6)* + H*", "abbreviations": {"C6H6": "benzene, C6H6"}, "face": "Mo₃Si(110)", "about": "Part of a network of reactions for the thermal atomic layer deposition of Mo3Si on itself. The slab was cut from the crystal at rev-vdW-DF2's lattice (a = 4.891 Å), and is 6.7 Å thick, with its lowest 44% of atoms held and Si outermost. In rev-vdW-DF2 it had the lowest surface energy of 15 endings of 5 low-index faces that aren't polar, each in its smallest cell, at chemical potentials midway between those of the film's equilibria with its two neighbouring solids. In rev-vdW-DF2's tests of this slab with Cl, CO and an adatom, a finer k-mesh than the energies' moved an energy of adsorption by up to 0.008 eV (0.5%), a wider cell (where the site was the same) by 0.005 eV (0.3%), and more held layers by 0.05 eV (3.1%), where the percentages are of those energies' mean size.", "method": "Plane-wave PAW DFT in our DFT code. rev-vdW-DF2 made the structures and vibrations, from starts that learned potentials proposed, and r²SCAN+rVV10, optB88-vdW and RPBE are single points on those structures. optB88-vdW is close kin to rev-vdW-DF2, so their agreement shows little, and RPBE has no dispersion, so it binds large fragments too weakly. A star marks what is adsorbed. Each fragment is alone in its cell on a clean face, where a film that grows is crowded and rough. Energies are electronic, with no zero-point energy unless they say so. The slab is Mo72Si36, with its lowest 48 atoms held, in a cell of 2.03 nm² by 27.5 Å, with a dipole correction. Its k-mesh is 2×2 shifted for structures and 2×2 shifted for energies, which are extrapolated from a Gaussian smearing of 0.2 eV. Each energy had a search for lower electronic states. rev-vdW-DF2's also tested for a magnet, and the other methods have spin only where it found one. Wavenumbers are with the slab held still, so by the reduced mass the stretch of a bond to one of its atoms is too low, by up to about half where that atom is much the lighter. Reactants and products are each at their lowest found, and apart, from runs that aren't among those timed here. For a metal complex that any cycle doses, a whole silane, H2, O2, O3 and N2O, that is only among the forms in which it lands from the gas. Free molecules and solids were relaxed in rev-vdW-DF2 too, in cells and meshes of their own, and each method has one cutoff for them and the slab. Atoms count as bonded within 1.22 times the sum of their covalent radii plus 0.1 Å, and hollows of different stacking aren't told apart.", "search": "The learned potential PET-MAD began 18 scans and 40 guesses with the bonds half made, and refined the lowest, which it also tried at 24 other places. Another learned potential climbed from 32 copies of the lowest tops. DFT tried 5 of the lowest paths, and a lower one may exist. Moves between sites and conformers are taken to be faster than the step. One calculator jumped between all these structures, which is the likely cause of any warning on its trajectory's energy.", "known_errors": ["Against 15 barriers of small molecules on Ru, Rh, Ir and NiAl, derived from measurements (three are those of functionals that match molecular beams, one of them RPBE), the mean absolute error was 0.41 eV (46% of the mean size) in rev-vdW-DF2, 0.50 (55%) in r²SCAN+rVV10, 0.35 (39%) in optB88-vdW and 0.16 (18%) in RPBE. On average rev-vdW-DF2 put the 7 from the gas 0.56 eV (77%) too low, the 5 splittings on the surface 0.29 eV (31%) too low and the 3 recombinations 0.28 eV (22%) too high. In rev-vdW-DF2, 29 differences between them of over 0.2 eV (0.87 on average) were 58% off, and 86% had the right sign. So rev-vdW-DF2 missed our pass mark (0.2 eV and 25%, with differences under 50% off and 85% right in sign). RPBE met it. Trends between faces are barely tested. No measured case had a halogen, a precursor or a large ligand, or was on Mo or a silicide.", "In all 26 whole reactions that were checked against tabulated enthalpies (of metal halides, carbonyls and RuO₄), all four methods put the way from the gaseous precursor to the film too far uphill, by a mean 1.6 to 1.9 eV a molecule (47% to 57% of the mean size). Their spread doesn't show this error, and how it's shared among the steps is unknown.", "A random 162 steps were searched again on PET-MAD alone, about three times as hard and from another seed. In rev-vdW-DF2 its top was over 0.1 eV lower (about 14% of a typical barrier) in 24, and that much higher in 11. Only 10 of the lower ones were converged saddles that lead to the products, and those were at most 0.5 eV lower.", "As a test of the program alone, VASP made r²SCAN+rVV10 single points on the same structures for 1099 steps of smaller fragments without spin. Its barriers differed from our DFT code's by a mean 0.004 eV (0.6% of their mean size), and by at most 0.03."], "outcome": "The top is a saddle that was converged on DFT's forces, with a negative curvature along its mode. DFT relaxations from its two sides gave the structures before and after it. Those could stop at 0.05 eV/Å, so either may be a shelf and no true minimum.", "top_above_the_reactants_eV": {"rev-vdW-DF2": 0.62, "r²SCAN+rVV10": 0.68, "optB88-vdW": 0.7, "RPBE": 1.02, "range": "0.40 eV, 53% of their mean size (0.08 eV without RPBE)"}, "top_above_the_free_molecule_eV": {"rev-vdW-DF2": -0.34, "r²SCAN+rVV10": -0.4, "optB88-vdW": -0.38, "RPBE": 1.01, "range": "1.41 eV, 265% of their mean size (0.06 eV without RPBE)", "signs": "differ, but only by RPBE's"}, "reaction_energy_eV": {"rev-vdW-DF2": -1.42, "r²SCAN+rVV10": -1.4, "optB88-vdW": -1.35, "RPBE": -0.58, "range": "0.84 eV, 71% of their mean size (0.07 eV without RPBE)", "signs": "agree"}, "rates": {"about": "By transition-state theory, at kT/h over the highest in free energy of the top and the two sides, with no tunnelling, diffusion or count of equivalent paths. Where two fragments meet, a constant is per site, and is to be multiplied by both coverages. The adsorbate's atoms vibrate harmonically on a rigid slab, with imaginary modes and those under 50 cm⁻¹ raised to that, which understates the entropy of what is loosely bound.", "°C": [200, 300, 400], "forward": {"rev-vdW-DF2_zero_point_change_to_the_top_eV": -0.13, "rev-vdW-DF2_prefactor_over_the_top_at_300_°C_per_s": "1.1e+12", "log10_rate_constant_per_s": {"rev-vdW-DF2": [6.7, 7.7, 8.4], "r²SCAN+rVV10": [6.1, 7.2, 7.9], "optB88-vdW": [5.9, 7.0, 7.8], "RPBE": [2.5, 4.2, 5.4], "range": [4.2, 3.5, 3.0], "range_without_RPBE": [0.8, 0.7, 0.6]}}, "backward": {"rev-vdW-DF2_zero_point_change_to_the_top_eV": -0.03, "rev-vdW-DF2_prefactor_over_the_top_at_300_°C_per_s": "4.2e+12", "log10_rate_constant_per_s": {"rev-vdW-DF2": [-8.8, -5.1, -2.4], "r²SCAN+rVV10": [-9.3, -5.4, -2.7], "optB88-vdW": [-8.9, -5.2, -2.5], "RPBE": [-4.1, -1.2, 0.9], "range": [5.2, 4.2, 3.6], "range_without_RPBE": [0.5, 0.3, 0.3]}}, "from_the_gas": {"about": "Of an ideal gas that is trapped at every collision, and then either leaves or takes this step, on 15 sites a nm².", "collisions_per_site_and_s_at_10_Pa": [5100.0, 4600.0, 4300.0], "log10_chance_per_collision": {"rev-vdW-DF2": [-0.4, -0.9, -1.2], "r²SCAN+rVV10": [-0.1, -0.4, -0.8], "optB88-vdW": [-0.2, -0.6, -1.0], "RPBE": [-14.6, -12.7, -11.3], "range": [14.5, 12.3, 10.5], "range_without_RPBE": [0.3, 0.5, 0.4]}}}, "in_rev-vdW-DF2": {"apart": {"Mo(C6H6)2*": "no bond to the slab", "Mo(cyclo[CCHCHCHCHCH])(C6H6)*": "Mo to 2 Mo and 2 Si; C to 1 Mo", "H*": "H to 3 Mo"}, "along_the_path": {"before": {"eV_against_the_top_on_the_structures_mesh": -0.62, "parting_C20–H21_Å": 1.09, "bonded": "no bond to the slab"}, "top": {"eV_against_the_top_on_the_structures_mesh": 0.0, "parting_C20–H21_Å": 1.49, "bonded": "C to 1 Mo"}, "after": {"eV_against_the_top_on_the_structures_mesh": -0.14, "parting_C20–H21_Å": 2.17, "bonded": "C to 1 Mo"}}, "at_the_top": {"bonds_to_the_slab_Å": {"C20–Mo(s)": [2.27]}, "own_bonds_Å": {"Mo1–C2": 2.3, "Mo1–C4": 2.29, "C2–C4": 1.43, "Mo1–C6": 2.31, "C4–C6": 1.42, "Mo1–C8": 2.28, "C6–C8": 1.42, "Mo1–C10": 2.3, "C8–C10": 1.43, "Mo1–C12": 2.33, "C2–C12": 1.42, "C10–C12": 1.42, "Mo1–C14": 2.29, "Mo1–C16": 2.31, "C14–C16": 1.42, "Mo1–C18": 2.29, "C16–C18": 1.41, "Mo1–C20": 2.32, "C18–C20": 1.46, "Mo1–H21": 1.8, "Mo1–C22": 2.28, "C20–C22": 1.45, "Mo1–C24": 2.3, "C14–C24": 1.42, "C22–C24": 1.41}, "bader_charge_e": 0.14, "bader_charges_e": {"Mo1": 1.09, "C2": -0.11, "C4": -0.11, "C6": -0.1, "C8": -0.11, "C10": -0.1, "C12": -0.09, "C14": -0.12, "C16": -0.1, "C18": -0.12, "C20": -0.29, "C22": -0.12, "C24": -0.1}, "work_function_eV": {"clean": 4.7, "with_it": 3.45}, "d_band_centre_of_the_bonded_atoms_when_clean_eV": -0.28, "largest_move_of_a_slab_atom_Å": 0.2, "wavenumbers_cm-1": "559i 27 38 53 57 64 119 124 175 189 290 329 345 357 362 401 405 433 444 539 583 593 608 615 625 656 732 774 794 832 853 860 867 887 916 923 924 939 946 964 982 986 995 997 1000 1025 1110 1119 1128 1133 1143 1229 1309 1318 1367 1384 1394 1412 1425 1446 1455 1478 1488 1550 3004 3045 3068 3069 3082 3084 3089 3097 3098 3105 3106", "structure_Å": "Mo1 0.00 0.00 3.78; C2 0.61 -2.21 3.68; H3 1.36 -2.67 3.03; C4 0.96 -1.71 4.97; H5 1.98 -1.79 5.34; C6 -0.06 -1.15 5.78; H7 0.22 -0.71 6.75; C8 -1.38 -0.97 5.30; H9 -2.13 -0.48 5.93; C10 -1.74 -1.48 4.02; H11 -2.76 -1.40 3.64; C12 -0.74 -2.15 3.26; H13 -1.00 -2.51 2.26; C14 0.62 2.03 4.64; H15 0.78 2.28 5.69; C16 1.70 1.56 3.84; H17 2.69 1.46 4.28; C18 1.48 1.20 2.50; H19 2.31 0.78 1.94; C20 0.18 1.28 1.85; H21 -0.21 -0.15 2.00; C22 -0.87 1.81 2.71; H23 -1.88 1.87 2.30; C24 -0.66 2.18 4.05; H25 -1.50 2.55 4.65; Mo(s) 0.06 1.05 -0.41"}}, "notes": ["Mo(C6H6)2* is taken as it lands from the gas, with no full bond from its Mo to the slab. A form with one may be much lower, and may be the one in which it lands on another face.", "Whatever has over nine atoms other than H is in a wider cell than the rest. Each energy is taken against its own cell's clean slab."], "run_times": ["a search for a fragment's poses with the learned potential PET-MAD (133 atoms): 804 s on 16 vCPUs (AMD EPYC).", "a search for a step's saddles with the learned potential PET-MAD (133 atoms): 4,475 s on 16 vCPUs (Intel Xeon).", "rev-vdW-DF2 search for a saddle and its ends in our DFT code, with the learned potential PET-MAD choosing the steps, 2 runs (133 atoms): 2,939 to 4,060 s each on 16 vCPUs (AMD EPYC, Intel Xeon).", "rev-vdW-DF2 relaxation of a slab in our DFT code (108 atoms): 55 s on 16 vCPUs (AMD EPYC).", "rev-vdW-DF2 single point on a slab in our DFT code, with a search for lower electronic states, 3 runs (108 to 133 atoms): 47 to 921 s each on 16 vCPUs (AMD EPYC, Intel Xeon).", "r²SCAN+rVV10 single point on a slab in our DFT code, with a search for lower electronic states, 2 runs (108 to 133 atoms): 133 to 270 s each on 16 vCPUs (AMD EPYC).", "optB88-vdW single point on a slab in our DFT code, with a search for lower electronic states, 2 runs (108 to 133 atoms): 56 to 73 s each on 16 vCPUs (AMD EPYC).", "RPBE single point on a slab in our DFT code, with a search for lower electronic states, 2 runs (108 to 133 atoms): 42 to 87 s each on 16 vCPUs (AMD EPYC).", "searches for saddles and their ends with a learned potential, and not DFT (133 atoms): 22 s on one shared H100.", "rev-vdW-DF2 force constants of an adsorbate by finite differences in our DFT code, 5 runs (133 atoms): 1,263 to 4,347 s each on 16 vCPUs (AMD EPYC, Intel Xeon)."]}